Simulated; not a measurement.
{"material": "amorphous Lu₀.₇Hf₀.₃O₁.₂N₀.₃ on GaN", "family": "amorphous insulators on GaN and silicon carbide", "design": {"channel": "GaN", "host": "Lu", "guest": "Hf", "share": 0.3, "nitrogen": 0.2}, "what": "one periodic stack of partly crystallised Lu₀.₇Hf₀.₃O₁.₂N₀.₃ and GaN(0001), with two interfaces", "formula": "Ga120Hf13Lu30H18N134O59", "method": "Quenched from the melt with the learned potential PET-MAD, and partly relaxed in r²SCAN with the channel's inner planes held. The barriers use this stack's line-up, HSE06 edges for the channel, and dielectric-dependent PBE0 edges for the vibrating glass. The channel is two mirrored halves, whose backs are capped with hydrogen and face each other across a gap.", "check_against_measurements": {"summary": "Barriers for holes were compared with 18 photoemission values from three groups, mostly of simple oxides on GaN. A change of insulator within one group's values was 0.63 eV off, against 1.03 eV for predicting no change, but among the metal oxides alone it was hardly better than predicting no change. Barriers for electrons failed the same check (1.6 eV off, no better than no change), and oxynitrides, the interface's own dipole and the other properties are unchecked.", "properties": {"barrier for holes": {"bar": "missed, with an error in a change of 0.63 eV, where 0.5 was allowed and predicting no change gives 1.03", "least_change_taken_as_resolved": "0.65 eV"}}, "failed": {"barrier for electrons": "an error in a change of 1.63 eV, against a bar of 0.50 and 1.60 for predicting no change"}}, "known_limit": "Against 12 measured cases on GaN and SiC, ten of this method's conduction edges were within about 0.8 eV, as often high as low. MgO's was about 3 eV too low, and that of an oxide of Al and Ti 1.5 eV too high. So a change in the barrier for electrons between insulators was no better than predicting none.", "caveats": ["By our own rule, a cell is partly crystallised if its cations' strongest Bragg peak is over half a perfect crystal's. Glassy ones have 0.15 to 0.4 of it, and some lie between.", "The hybrid's gaps of these glasses can miss those of real films by about 2 eV either way. Silica's is 9.9 eV against a measured 8.9 (Afanas'ev and Stesmans, 2000), and MgO's barriers on GaN are 2.3 eV for holes and 0.1 for electrons, against a measured 1.2 and 2.8 (Supardan and colleagues, 2019)."], "quench_ps": 13.8, "partly_crystallised": true, "strongest_bragg_peak_of_the_cations": 0.526, "barriers_ev": {"electrons": 1.648, "holes": -0.369}, "r2scan_gap_at_one_k_point_ev": 1.496, "largest_force_left_ev_angstrom": 0.467, "structure_from_learned_potential": {"lattice_angstrom": [[9.567, 5.524, 0.0], [-9.567, 5.524, 0.0], [0.0, 0.0, 45.376]], "sites_fractional": [["Ga", 0.0048, 0.5014, 0.6182], ["Ga", 0.179, 0.8383, 0.6178], ["Ga", 0.9818, 0.9892, 0.6205], ["Ga", 0.1621, 0.3278, 0.6183], ["Ga", 0.329, 0.657, 0.6167], ["Ga", 0.328, 0.1741, 0.6178], ["Ga", 0.5051, 0.5075, 0.6194], ["Ga", 0.67, 0.8396, 0.6098], ["Ga", 0.5052, 0.0002, 0.616], ["Ga", 0.6473, 0.3211, 0.6207], ["Ga", 0.8445, 0.6608, 0.6189], ["Ga", 0.835, 0.1795, 0.6185], ["N", 0.1686, 0.668, 0.6032], ["N", 0.3403, 0.0102, 0.6046], ["N", 0.1542, 0.1563, 0.6048], ["N", 0.334, 0.4931, 0.6038], ["N", 0.4965, 0.8277, 0.6031], ["N", 0.495, 0.3382, 0.6039], ["N", 0.6768, 0.6727, 0.6054], ["N", 0.8312, 0.0102, 0.6026], ["N", 0.6653, 0.1688, 0.6032], ["N", 0.827, 0.4883, 0.6056], ["N", 0.005, 0.833, 0.6054], ["N", 0.0029, 0.337, 0.6032], ["Ga", 0.1662, 0.6666, 0.5606], ["Ga", 0.3339, 0.0018, 0.561], ["Ga", 0.1648, 0.1652, 0.5615], ["Ga", 0.3333, 0.4981, 0.561], ["Ga", 0.4977, 0.8325, 0.5596], ["Ga", 0.4998, 0.3336, 0.5611], ["Ga", 0.6679, 0.6652, 0.5605], ["Ga", 0.8358, 0.0038, 0.5598], ["Ga", 0.6674, 0.168, 0.5608], ["Ga", 0.8322, 0.4972, 0.5618], ["Ga", 0.001, 0.8339, 0.5617], ["Ga", 0.0007, 0.334, 0.5608], ["N", 0.0, 0.5, 0.547], ["N", 0.1667, 0.8333, 0.547], ["N", 0.0, 0.0, 0.547], ["N", 0.1667, 0.3333, 0.547], ["N", 0.3333, 0.6667, 0.547], ["N", 0.3333, 0.1667, 0.547], ["N", 0.5, 0.5, 0.547], ["N", 0.6667, 0.8333, 0.547], ["N", 0.5, 0.0, 0.547], ["N", 0.6667, 0.3333, 0.547], ["N", 0.8333, 0.6667, 0.547], ["N", 0.8333, 0.1667, 0.547], ["Ga", 0.0, 0.5, 0.5039], ["Ga", 0.1667, 0.8333, 0.5039], ["Ga", 0.0, 0.0, 0.5039], ["Ga", 0.1667, 0.3333, 0.5039], ["Ga", 0.3333, 0.6667, 0.5039], ["Ga", 0.3333, 0.1667, 0.5039], ["Ga", 0.5, 0.5, 0.5039], ["Ga", 0.6667, 0.8333, 0.5039], ["Ga", 0.5, 0.0, 0.5039], ["Ga", 0.6667, 0.3333, 0.5039], ["Ga", 0.8333, 0.6667, 0.5039], ["Ga", 0.8333, 0.1667, 0.5039], ["N", 0.1667, 0.6667, 0.4898], ["N", 0.3333, 1.0, 0.4898], ["N", 0.1667, 0.1667, 0.4898], ["N", 0.3333, 0.5, 0.4898], ["N", 0.5, 0.8333, 0.4898], ["N", 0.5, 0.3333, 0.4898], ["N", 0.6667, 0.6667, 0.4898], ["N", 0.8333, 1.0, 0.4898], ["N", 0.6667, 0.1667, 0.4898], ["N", 0.8333, 0.5, 0.4898], ["N", 0.0, 0.8333, 0.4898], ["N", 1.0, 0.3333, 0.4898], ["Ga", 0.1667, 0.6667, 0.4466], ["Ga", 0.3333, 1.0, 0.4466], ["Ga", 0.1667, 0.1667, 0.4466], ["Ga", 0.3333, 0.5, 0.4466], ["Ga", 0.5, 0.8333, 0.4466], ["Ga", 0.5, 0.3333, 0.4466], ["Ga", 0.6667, 0.6667, 0.4466], ["Ga", 0.8333, 1.0, 0.4466], ["Ga", 0.6667, 0.1667, 0.4466], ["Ga", 0.8333, 0.5, 0.4466], ["Ga", 0.0, 0.8333, 0.4466], ["Ga", 1.0, 0.3333, 0.4466], ["N", 0.0, 0.5, 0.4325], ["N", 0.1667, 0.8333, 0.4325], ["N", 0.0, 0.0, 0.4325], ["N", 0.1667, 0.3333, 0.4325], ["N", 0.3333, 0.6667, 0.4325], ["N", 0.3333, 0.1667, 0.4325], ["N", 0.5, 0.5, 0.4325], ["N", 0.6667, 0.8333, 0.4325], ["N", 0.5, 0.0, 0.4325], ["N", 0.6667, 0.3333, 0.4325], ["N", 0.8333, 0.6667, 0.4325], ["N", 0.8333, 0.1667, 0.4325], ["Ga", 0.0, 0.5, 0.3894], ["Ga", 0.1667, 0.8333, 0.3894], ["Ga", 0.0, 0.0, 0.3894], ["Ga", 0.1667, 0.3333, 0.3894], ["Ga", 0.3333, 0.6667, 0.3894], ["Ga", 0.3333, 0.1667, 0.3894], ["Ga", 0.5, 0.5, 0.3894], ["Ga", 0.6667, 0.8333, 0.3894], ["Ga", 0.5, 0.0, 0.3894], ["Ga", 0.6667, 0.3333, 0.3894], ["Ga", 0.8333, 0.6667, 0.3894], ["Ga", 0.8333, 0.1667, 0.3894], ["N", 0.1667, 0.6667, 0.3753], ["N", 0.3333, 1.0, 0.3753], ["N", 0.1667, 0.1667, 0.3753], ["N", 0.3333, 0.5, 0.3753], ["N", 0.5, 0.8333, 0.3753], ["N", 0.5, 0.3333, 0.3753], ["N", 0.6667, 0.6667, 0.3753], ["N", 0.8333, 1.0, 0.3753], ["N", 0.6667, 0.1667, 0.3753], ["N", 0.8333, 0.5, 0.3753], ["N", 0.0, 0.8333, 0.3753], ["N", 1.0, 0.3333, 0.3753], ["H", 0.3333, 1.0, 0.3528], ["H", 0.1667, 0.1667, 0.3528], ["H", 0.3333, 0.5, 0.3528], ["H", 0.5, 0.8333, 0.3528], ["H", 0.6667, 0.6667, 0.3528], ["H", 0.6667, 0.1667, 0.3528], ["H", 0.8333, 0.5, 0.3528], ["H", 0.0, 0.8333, 0.3528], ["H", 1.0, 0.3333, 0.3528], ["Ga", 0.0002, 0.5009, 0.0073], ["Ga", 0.1704, 0.839, 0.9988], ["Ga", 0.0021, 0.0021, 0.9967], ["Ga", 0.1788, 0.336, 0.9993], ["Ga", 0.3325, 0.6717, 0.9948], ["Ga", 0.3349, 0.1654, 0.0014], ["Ga", 0.5043, 0.4962, 0.0022], ["Ga", 0.6679, 0.8351, 0.0012], ["Ga", 0.5012, 0.0021, 0.0042], ["Ga", 0.6658, 0.3314, 0.0017], ["Ga", 0.835, 0.6709, 0.0008], ["Ga", 0.8344, 0.1653, 0.9993], ["N", 0.1685, 0.6694, 0.0125], ["N", 0.3321, 0.998, 0.0156], ["N", 0.1655, 0.1652, 0.0142], ["N", 0.3371, 0.5079, 0.0132], ["N", 0.4974, 0.831, 0.014], ["N", 0.5019, 0.3301, 0.0163], ["N", 0.6692, 0.669, 0.0152], ["N", 0.8366, 0.0019, 0.0133], ["N", 0.6727, 0.1682, 0.0152], ["N", 0.8336, 0.5014, 0.0148], ["N", 0.0042, 0.8377, 0.0132], ["N", 0.0043, 0.3336, 0.0121], ["Ga", 0.1699, 0.6696, 0.0573], ["Ga", 0.3326, 0.9999, 0.058], ["Ga", 0.1659, 0.1656, 0.0569], ["Ga", 0.3338, 0.5019, 0.0565], ["Ga", 0.4993, 0.8317, 0.0572], ["Ga", 0.4997, 0.3326, 0.0584], ["Ga", 0.667, 0.6671, 0.0578], ["Ga", 0.8345, 0.0001, 0.0568], ["Ga", 0.668, 0.1671, 0.0579], ["Ga", 0.8317, 0.5004, 0.0583], ["Ga", 0.0012, 0.8351, 0.0566], ["Ga", 0.0008, 0.3313, 0.0575], ["N", 0.0, 0.5, 0.0713], ["N", 0.1667, 0.8333, 0.0713], ["N", 0.0, 0.0, 0.0713], ["N", 0.1667, 0.3333, 0.0713], ["N", 0.3333, 0.6667, 0.0713], ["N", 0.3333, 0.1667, 0.0713], ["N", 0.5, 0.5, 0.0713], ["N", 0.6667, 0.8333, 0.0713], ["N", 0.5, 0.0, 0.0713], ["N", 0.6667, 0.3333, 0.0713], ["N", 0.8333, 0.6667, 0.0713], ["N", 0.8333, 0.1667, 0.0713], ["Ga", 0.0, 0.5, 0.1145], ["Ga", 0.1667, 0.8333, 0.1145], ["Ga", 0.0, 0.0, 0.1145], ["Ga", 0.1667, 0.3333, 0.1145], ["Ga", 0.3333, 0.6667, 0.1145], ["Ga", 0.3333, 0.1667, 0.1145], ["Ga", 0.5, 0.5, 0.1145], ["Ga", 0.6667, 0.8333, 0.1145], ["Ga", 0.5, 0.0, 0.1145], ["Ga", 0.6667, 0.3333, 0.1145], ["Ga", 0.8333, 0.6667, 0.1145], ["Ga", 0.8333, 0.1667, 0.1145], ["N", 0.1667, 0.6667, 0.1286], ["N", 0.3333, 1.0, 0.1286], ["N", 0.1667, 0.1667, 0.1286], ["N", 0.3333, 0.5, 0.1286], ["N", 0.5, 0.8333, 0.1286], ["N", 0.5, 0.3333, 0.1286], ["N", 0.6667, 0.6667, 0.1286], ["N", 0.8333, 1.0, 0.1286], ["N", 0.6667, 0.1667, 0.1286], ["N", 0.8333, 0.5, 0.1286], ["N", 0.0, 0.8333, 0.1286], ["N", 1.0, 0.3333, 0.1286], ["Ga", 0.1667, 0.6667, 0.1717], ["Ga", 0.3333, 1.0, 0.1717], ["Ga", 0.1667, 0.1667, 0.1717], ["Ga", 0.3333, 0.5, 0.1717], ["Ga", 0.5, 0.8333, 0.1717], ["Ga", 0.5, 0.3333, 0.1717], ["Ga", 0.6667, 0.6667, 0.1717], ["Ga", 0.8333, 1.0, 0.1717], ["Ga", 0.6667, 0.1667, 0.1717], ["Ga", 0.8333, 0.5, 0.1717], ["Ga", 0.0, 0.8333, 0.1717], ["Ga", 1.0, 0.3333, 0.1717], ["N", 0.0, 0.5, 0.1858], ["N", 0.1667, 0.8333, 0.1858], ["N", 0.0, 0.0, 0.1858], ["N", 0.1667, 0.3333, 0.1858], ["N", 0.3333, 0.6667, 0.1858], ["N", 0.3333, 0.1667, 0.1858], ["N", 0.5, 0.5, 0.1858], ["N", 0.6667, 0.8333, 0.1858], ["N", 0.5, 0.0, 0.1858], ["N", 0.6667, 0.3333, 0.1858], ["N", 0.8333, 0.6667, 0.1858], ["N", 0.8333, 0.1667, 0.1858], ["Ga", 0.0, 0.5, 0.2289], ["Ga", 0.1667, 0.8333, 0.2289], ["Ga", 0.0, 0.0, 0.2289], ["Ga", 0.1667, 0.3333, 0.2289], ["Ga", 0.3333, 0.6667, 0.2289], ["Ga", 0.3333, 0.1667, 0.2289], ["Ga", 0.5, 0.5, 0.2289], ["Ga", 0.6667, 0.8333, 0.2289], ["Ga", 0.5, 0.0, 0.2289], ["Ga", 0.6667, 0.3333, 0.2289], ["Ga", 0.8333, 0.6667, 0.2289], ["Ga", 0.8333, 0.1667, 0.2289], ["N", 0.1667, 0.6667, 0.2431], ["N", 0.3333, 1.0, 0.2431], ["N", 0.1667, 0.1667, 0.2431], ["N", 0.3333, 0.5, 0.2431], ["N", 0.5, 0.8333, 0.2431], ["N", 0.5, 0.3333, 0.2431], ["N", 0.6667, 0.6667, 0.2431], ["N", 0.8333, 1.0, 0.2431], ["N", 0.6667, 0.1667, 0.2431], ["N", 0.8333, 0.5, 0.2431], ["N", 0.0, 0.8333, 0.2431], ["N", 1.0, 0.3333, 0.2431], ["H", 0.3333, 1.0, 0.2655], ["H", 0.1667, 0.1667, 0.2655], ["H", 0.3333, 0.5, 0.2655], ["H", 0.5, 0.8333, 0.2655], ["H", 0.6667, 0.6667, 0.2655], ["H", 0.6667, 0.1667, 0.2655], ["H", 0.8333, 0.5, 0.2655], ["H", 0.0, 0.8333, 0.2655], ["H", 1.0, 0.3333, 0.2655], ["Lu", 0.0486, 0.8337, 0.7948], ["O", 0.0534, 0.1645, 0.722], ["O", 0.7377, 0.6312, 0.8529], ["Lu", 0.1932, 0.6662, 0.7497], ["N", 0.4434, 0.4999, 0.7672], ["O", 0.8935, 0.048, 0.9014], ["O", 0.4105, 0.7162, 0.7434], ["O", 0.8478, 0.6708, 0.9608], ["Hf", 0.3624, 0.3058, 0.9346], ["O", 0.4928, 0.9962, 0.7117], ["Lu", 0.7138, 0.4967, 0.9329], ["N", 0.8995, 0.5959, 0.9033], ["Hf", 0.9308, 0.6972, 0.8658], ["O", 0.0492, 0.199, 0.8446], ["Hf", 0.4839, 0.3695, 0.6855], ["O", 0.713, 0.288, 0.9045], ["Hf", 0.3986, 0.0028, 0.8045], ["O", 0.3964, 0.0747, 0.9091], ["O", 0.7897, 0.3694, 0.7678], ["Lu", 0.388, 0.0571, 0.6777], ["O", 0.5251, 0.9841, 0.6562], ["N", 0.3147, 0.914, 0.7648], ["O", 0.832, 0.1616, 0.9566], ["O", 0.3114, 0.1911, 0.6601], ["N", 0.5907, 0.2921, 0.6618], ["Lu", 0.7507, 0.7509, 0.6746], ["Lu", 0.5658, 0.9333, 0.7509], ["O", 0.934, 0.5277, 0.7134], ["N", 0.9318, 0.9273, 0.8234], ["O", 0.5311, 0.3912, 0.9059], ["O", 0.5179, 0.6044, 0.8227], ["O", 0.9241, 0.2014, 0.7848], ["Lu", 0.8676, 0.9351, 0.7433], ["Hf", 0.2141, 0.9912, 0.7407], ["Lu", 0.0979, 0.1157, 0.6804], ["O", 0.2592, 0.7947, 0.8943], ["O", 0.8615, 0.6462, 0.6601], ["O", 0.2034, 0.3292, 0.9594], ["Hf", 0.666, 0.1584, 0.9378], ["O", 0.0261, 0.5193, 0.6589], ["Lu", 0.7055, 0.0619, 0.6874], ["O", 0.6086, 0.8131, 0.6955], ["O", 0.2377, 0.8514, 0.6569], ["O", 0.7341, 0.2464, 0.7128], ["Lu", 0.8106, 0.3966, 0.6777], ["Lu", 0.5751, 0.2358, 0.7466], ["O", 0.6833, 0.8436, 0.8701], ["Hf", 0.8779, 0.0148, 0.8572], ["Lu", 0.2255, 0.6834, 0.8345], ["Lu", 0.2194, 0.3493, 0.8698], ["O", 0.9895, 0.994, 0.9556], ["N", 0.6582, 0.8065, 0.7712], ["Hf", 0.4946, 0.6313, 0.9444], ["Hf", 0.4421, 0.6624, 0.7881], ["O", 0.3345, 0.6252, 0.6561], ["N", 0.9064, 0.9564, 0.6598], ["Lu", 0.4137, 0.7963, 0.6838], ["Lu", 0.7354, 0.7388, 0.8113], ["Hf", 0.0433, 0.1303, 0.8011], ["Lu", 0.8304, 0.5772, 0.7457], ["O", 0.6492, 0.6876, 0.9141], ["Lu", 0.9017, 0.4166, 0.8802], ["Lu", 0.2513, 0.9746, 0.8733], ["Lu", 0.5506, 0.6297, 0.73], ["Lu", 0.5515, 0.933, 0.8604], ["N", 0.2054, 0.8785, 0.8288], ["N", 0.3388, 0.6916, 0.9508], ["Lu", 0.059, 0.721, 0.6861], ["O", 0.8437, 0.6614, 0.7894], ["O", 0.234, 0.6042, 0.7929], ["O", 0.448, 0.8452, 0.8182], ["N", 0.0788, 0.0148, 0.7683], ["O", 0.2283, 0.2914, 0.795], ["O", 0.2028, 0.2123, 0.9045], ["Hf", 0.7164, 0.8969, 0.9179], ["O", 0.5047, 0.026, 0.964], ["O", 0.5549, 0.5412, 0.66], ["O", 0.7389, 0.3401, 0.8453], ["O", 0.011, 0.5844, 0.848], ["O", 0.7739, 0.0518, 0.7318], ["O", 0.6032, 0.0922, 0.7818], ["O", 0.3686, 0.5016, 0.9122], ["O", 0.3597, 0.448, 0.7061], ["O", 0.1218, 0.4389, 0.7354], ["O", 0.1495, 0.9484, 0.6989], ["O", 0.6899, 0.3285, 0.9615], ["Lu", 0.1745, 0.4781, 0.6849], ["O", 0.378, 0.1805, 0.7204], ["Lu", 0.2427, 0.343, 0.7455], ["Lu", 0.5577, 0.2717, 0.8718], ["N", 0.5158, 0.4795, 0.9616], ["O", 0.3408, 0.1639, 0.9619], ["O", 0.2174, 0.6861, 0.7036], ["O", 0.466, 0.0728, 0.85], ["O", 0.8309, 0.2225, 0.6579], ["Lu", 0.769, 0.2411, 0.8085], ["Hf", 0.2387, 0.5893, 0.906], ["Hf", 0.3675, 0.9011, 0.9324], ["O", 0.6199, 0.4458, 0.721], ["O", 0.6538, 0.8256, 0.9604], ["O", 0.7926, 0.7379, 0.7204], ["O", 0.752, 0.0802, 0.8418], ["N", 0.3244, 0.6019, 0.8657], ["N", 0.072, 0.3954, 0.9009], ["Lu", 0.007, 0.8258, 0.9343], ["O", 0.4539, 0.2075, 0.7896], ["N", 0.579, 0.9618, 0.912], ["Lu", 0.5364, 0.5873, 0.8717], ["O", 0.0362, 0.8858, 0.8871], ["Lu", 0.4377, 0.3785, 0.8058], ["Lu", 0.0338, 0.21, 0.931], ["Lu", 0.9043, 0.2828, 0.7419], ["O", 0.1355, 0.305, 0.6584], ["O", 0.0533, 0.7578, 0.748], ["O", 0.186, 0.849, 0.9571], ["O", 0.4147, 0.3558, 0.8534]]}, "structure_after_r2scan": {"lattice_angstrom": [[9.567, 5.524, 0.0], [-9.567, 5.524, 0.0], [0.0, 0.0, 45.376]], "sites_fractional": [["Ga", 0.0015, 0.4989, 0.6196], ["Ga", 0.1776, 0.8363, 0.6188], ["Ga", 0.9763, 0.9884, 0.6206], ["Ga", 0.1639, 0.3299, 0.6167], ["Ga", 0.3267, 0.6549, 0.6182], ["Ga", 0.3267, 0.174, 0.6177], ["Ga", 0.5042, 0.506, 0.6191], ["Ga", 0.6704, 0.8404, 0.6112], ["Ga", 0.5061, 0.9995, 0.6185], ["Ga", 0.646, 0.3208, 0.6206], ["Ga", 0.844, 0.6614, 0.6192], ["Ga", 0.8354, 0.1785, 0.6171], ["N", 0.1661, 0.6659, 0.6039], ["N", 0.3401, 0.0089, 0.6055], ["N", 0.1529, 0.155, 0.6043], ["N", 0.3355, 0.4954, 0.6034], ["N", 0.4954, 0.8275, 0.6042], ["N", 0.4936, 0.3375, 0.6034], ["N", 0.6763, 0.6729, 0.6054], ["N", 0.83, 0.0093, 0.6015], ["N", 0.6634, 0.1668, 0.6034], ["N", 0.8261, 0.4888, 0.6056], ["N", 0.0047, 0.8343, 0.6058], ["N", 0.0028, 0.3382, 0.6027], ["Ga", 0.1658, 0.666, 0.5613], ["Ga", 0.3345, 0.0018, 0.5618], ["Ga", 0.1645, 0.1646, 0.5615], ["Ga", 0.3337, 0.499, 0.561], ["Ga", 0.4974, 0.8326, 0.5606], ["Ga", 0.4996, 0.3337, 0.5611], ["Ga", 0.668, 0.6655, 0.5609], ["Ga", 0.8354, 0.0034, 0.5595], ["Ga", 0.6662, 0.1673, 0.5611], ["Ga", 0.8322, 0.4973, 0.5623], ["Ga", 0.0012, 0.834, 0.5621], ["Ga", 0.0005, 0.3347, 0.5607], ["N", 0.0, 0.5, 0.547], ["N", 0.1667, 0.8333, 0.547], ["N", 0.0, 0.0, 0.547], ["N", 0.1667, 0.3333, 0.547], ["N", 0.3333, 0.6667, 0.547], ["N", 0.3333, 0.1667, 0.547], ["N", 0.5, 0.5, 0.547], ["N", 0.6667, 0.8333, 0.547], ["N", 0.5, 0.0, 0.547], ["N", 0.6667, 0.3333, 0.547], ["N", 0.8333, 0.6667, 0.547], ["N", 0.8333, 0.1667, 0.547], ["Ga", 0.0, 0.5, 0.5039], ["Ga", 0.1667, 0.8333, 0.5039], ["Ga", 0.0, 0.0, 0.5039], ["Ga", 0.1667, 0.3333, 0.5039], ["Ga", 0.3333, 0.6667, 0.5039], ["Ga", 0.3333, 0.1667, 0.5039], ["Ga", 0.5, 0.5, 0.5039], ["Ga", 0.6667, 0.8333, 0.5039], ["Ga", 0.5, 0.0, 0.5039], ["Ga", 0.6667, 0.3333, 0.5039], ["Ga", 0.8333, 0.6667, 0.5039], ["Ga", 0.8333, 0.1667, 0.5039], ["N", 0.1667, 0.6667, 0.4898], ["N", 0.3333, 1.0, 0.4898], ["N", 0.1667, 0.1667, 0.4898], ["N", 0.3333, 0.5, 0.4898], ["N", 0.5, 0.8333, 0.4898], ["N", 0.5, 0.3333, 0.4898], ["N", 0.6667, 0.6667, 0.4898], ["N", 0.8333, 1.0, 0.4898], ["N", 0.6667, 0.1667, 0.4898], ["N", 0.8333, 0.5, 0.4898], ["N", 0.0, 0.8333, 0.4898], ["N", 1.0, 0.3333, 0.4898], ["Ga", 0.1667, 0.6667, 0.4466], ["Ga", 0.3333, 1.0, 0.4466], ["Ga", 0.1667, 0.1667, 0.4466], ["Ga", 0.3333, 0.5, 0.4466], ["Ga", 0.5, 0.8333, 0.4466], ["Ga", 0.5, 0.3333, 0.4466], ["Ga", 0.6667, 0.6667, 0.4466], ["Ga", 0.8333, 1.0, 0.4466], ["Ga", 0.6667, 0.1667, 0.4466], ["Ga", 0.8333, 0.5, 0.4466], ["Ga", 0.0, 0.8333, 0.4466], ["Ga", 1.0, 0.3333, 0.4466], ["N", 0.0, 0.5, 0.4325], ["N", 0.1667, 0.8333, 0.4325], ["N", 0.0, 0.0, 0.4325], ["N", 0.1667, 0.3333, 0.4325], ["N", 0.3333, 0.6667, 0.4325], ["N", 0.3333, 0.1667, 0.4325], ["N", 0.5, 0.5, 0.4325], ["N", 0.6667, 0.8333, 0.4325], ["N", 0.5, 0.0, 0.4325], ["N", 0.6667, 0.3333, 0.4325], ["N", 0.8333, 0.6667, 0.4325], ["N", 0.8333, 0.1667, 0.4325], ["Ga", 0.0, 0.5, 0.3894], ["Ga", 0.1667, 0.8333, 0.3894], ["Ga", 0.0, 0.0, 0.3894], ["Ga", 0.1667, 0.3333, 0.3894], ["Ga", 0.3333, 0.6667, 0.3894], ["Ga", 0.3333, 0.1667, 0.3894], ["Ga", 0.5, 0.5, 0.3894], ["Ga", 0.6667, 0.8333, 0.3894], ["Ga", 0.5, 0.0, 0.3894], ["Ga", 0.6667, 0.3333, 0.3894], ["Ga", 0.8333, 0.6667, 0.3894], ["Ga", 0.8333, 0.1667, 0.3894], ["N", 0.1667, 0.6667, 0.3753], ["N", 0.3333, 1.0, 0.3753], ["N", 0.1667, 0.1667, 0.3753], ["N", 0.3333, 0.5, 0.3753], ["N", 0.5, 0.8333, 0.3753], ["N", 0.5, 0.3333, 0.3753], ["N", 0.6667, 0.6667, 0.3753], ["N", 0.8333, 1.0, 0.3753], ["N", 0.6667, 0.1667, 0.3753], ["N", 0.8333, 0.5, 0.3753], ["N", 0.0, 0.8333, 0.3753], ["N", 1.0, 0.3333, 0.3753], ["H", 0.3333, 1.0, 0.3528], ["H", 0.1667, 0.1667, 0.3528], ["H", 0.3333, 0.5, 0.3528], ["H", 0.5, 0.8333, 0.3528], ["H", 0.6667, 0.6667, 0.3528], ["H", 0.6667, 0.1667, 0.3528], ["H", 0.8333, 0.5, 0.3528], ["H", 0.0, 0.8333, 0.3528], ["H", 1.0, 0.3333, 0.3528], ["Ga", 0.9991, 0.4992, 0.0066], ["Ga", 0.1701, 0.8377, 0.9992], ["Ga", 0.9985, 0.9998, 0.996], ["Ga", 0.1775, 0.3342, 0.999], ["Ga", 0.3317, 0.6687, 0.995], ["Ga", 0.334, 0.1641, 0.0006], ["Ga", 0.5031, 0.4942, 0.0018], ["Ga", 0.6674, 0.8337, 0.0013], ["Ga", 0.501, 0.0009, 0.0045], ["Ga", 0.6646, 0.3293, 0.0009], ["Ga", 0.8335, 0.6685, 0.0012], ["Ga", 0.8319, 0.1633, 0.9981], ["N", 0.1675, 0.6676, 0.0129], ["N", 0.332, 0.9979, 0.0157], ["N", 0.164, 0.1629, 0.0137], ["N", 0.3358, 0.505, 0.0135], ["N", 0.4971, 0.8297, 0.0143], ["N", 0.5011, 0.3281, 0.0161], ["N", 0.6683, 0.6675, 0.0154], ["N", 0.8356, 0.0016, 0.0133], ["N", 0.6728, 0.1677, 0.0152], ["N", 0.8323, 0.4988, 0.0149], ["N", 0.0032, 0.8369, 0.0133], ["N", 0.0026, 0.3314, 0.0119], ["Ga", 0.1696, 0.6692, 0.0571], ["Ga", 0.3325, 0.0003, 0.0578], ["Ga", 0.1658, 0.1653, 0.0564], ["Ga", 0.3337, 0.5016, 0.0564], ["Ga", 0.4992, 0.8316, 0.057], ["Ga", 0.4997, 0.3323, 0.0579], ["Ga", 0.6667, 0.6668, 0.0576], ["Ga", 0.8345, 0.0003, 0.0565], ["Ga", 0.6683, 0.1674, 0.0577], ["Ga", 0.8315, 0.5, 0.0581], ["Ga", 0.0011, 0.8353, 0.0564], ["Ga", 0.0004, 0.3308, 0.057], ["N", 0.0, 0.5, 0.0713], ["N", 0.1667, 0.8333, 0.0713], ["N", 0.0, 0.0, 0.0713], ["N", 0.1667, 0.3333, 0.0713], ["N", 0.3333, 0.6667, 0.0713], ["N", 0.3333, 0.1667, 0.0713], ["N", 0.5, 0.5, 0.0713], ["N", 0.6667, 0.8333, 0.0713], ["N", 0.5, 0.0, 0.0713], ["N", 0.6667, 0.3333, 0.0713], ["N", 0.8333, 0.6667, 0.0713], ["N", 0.8333, 0.1667, 0.0713], ["Ga", 0.0, 0.5, 0.1145], ["Ga", 0.1667, 0.8333, 0.1145], ["Ga", 0.0, 0.0, 0.1145], ["Ga", 0.1667, 0.3333, 0.1145], ["Ga", 0.3333, 0.6667, 0.1145], ["Ga", 0.3333, 0.1667, 0.1145], ["Ga", 0.5, 0.5, 0.1145], ["Ga", 0.6667, 0.8333, 0.1145], ["Ga", 0.5, 0.0, 0.1145], ["Ga", 0.6667, 0.3333, 0.1145], ["Ga", 0.8333, 0.6667, 0.1145], ["Ga", 0.8333, 0.1667, 0.1145], ["N", 0.1667, 0.6667, 0.1286], ["N", 0.3333, 1.0, 0.1286], ["N", 0.1667, 0.1667, 0.1286], ["N", 0.3333, 0.5, 0.1286], ["N", 0.5, 0.8333, 0.1286], ["N", 0.5, 0.3333, 0.1286], ["N", 0.6667, 0.6667, 0.1286], ["N", 0.8333, 1.0, 0.1286], ["N", 0.6667, 0.1667, 0.1286], ["N", 0.8333, 0.5, 0.1286], ["N", 0.0, 0.8333, 0.1286], ["N", 1.0, 0.3333, 0.1286], ["Ga", 0.1667, 0.6667, 0.1717], ["Ga", 0.3333, 1.0, 0.1717], ["Ga", 0.1667, 0.1667, 0.1717], ["Ga", 0.3333, 0.5, 0.1717], ["Ga", 0.5, 0.8333, 0.1717], ["Ga", 0.5, 0.3333, 0.1717], ["Ga", 0.6667, 0.6667, 0.1717], ["Ga", 0.8333, 1.0, 0.1717], ["Ga", 0.6667, 0.1667, 0.1717], ["Ga", 0.8333, 0.5, 0.1717], ["Ga", 0.0, 0.8333, 0.1717], ["Ga", 1.0, 0.3333, 0.1717], ["N", 0.0, 0.5, 0.1858], ["N", 0.1667, 0.8333, 0.1858], ["N", 0.0, 0.0, 0.1858], ["N", 0.1667, 0.3333, 0.1858], ["N", 0.3333, 0.6667, 0.1858], ["N", 0.3333, 0.1667, 0.1858], ["N", 0.5, 0.5, 0.1858], ["N", 0.6667, 0.8333, 0.1858], ["N", 0.5, 0.0, 0.1858], ["N", 0.6667, 0.3333, 0.1858], ["N", 0.8333, 0.6667, 0.1858], ["N", 0.8333, 0.1667, 0.1858], ["Ga", 0.0, 0.5, 0.2289], ["Ga", 0.1667, 0.8333, 0.2289], ["Ga", 0.0, 0.0, 0.2289], ["Ga", 0.1667, 0.3333, 0.2289], ["Ga", 0.3333, 0.6667, 0.2289], ["Ga", 0.3333, 0.1667, 0.2289], ["Ga", 0.5, 0.5, 0.2289], ["Ga", 0.6667, 0.8333, 0.2289], ["Ga", 0.5, 0.0, 0.2289], ["Ga", 0.6667, 0.3333, 0.2289], ["Ga", 0.8333, 0.6667, 0.2289], ["Ga", 0.8333, 0.1667, 0.2289], ["N", 0.1667, 0.6667, 0.2431], ["N", 0.3333, 1.0, 0.2431], ["N", 0.1667, 0.1667, 0.2431], ["N", 0.3333, 0.5, 0.2431], ["N", 0.5, 0.8333, 0.2431], ["N", 0.5, 0.3333, 0.2431], ["N", 0.6667, 0.6667, 0.2431], ["N", 0.8333, 1.0, 0.2431], ["N", 0.6667, 0.1667, 0.2431], ["N", 0.8333, 0.5, 0.2431], ["N", 0.0, 0.8333, 0.2431], ["N", 1.0, 0.3333, 0.2431], ["H", 0.3333, 1.0, 0.2655], ["H", 0.1667, 0.1667, 0.2655], ["H", 0.3333, 0.5, 0.2655], ["H", 0.5, 0.8333, 0.2655], ["H", 0.6667, 0.6667, 0.2655], ["H", 0.6667, 0.1667, 0.2655], ["H", 0.8333, 0.5, 0.2655], ["H", 0.0, 0.8333, 0.2655], ["H", 1.0, 0.3333, 0.2655], ["Lu", 0.0596, 0.8533, 0.7974], ["O", 0.0572, 0.2335, 0.7113], ["O", 0.7464, 0.6347, 0.8531], ["Lu", 0.1873, 0.6617, 0.7514], ["N", 0.4321, 0.4962, 0.7678], ["O", 0.8963, 0.0564, 0.8993], ["O", 0.4082, 0.7285, 0.7458], ["O", 0.8461, 0.6642, 0.9616], ["Hf", 0.3612, 0.31, 0.9342], ["O", 0.4234, 0.9812, 0.7183], ["Lu", 0.7138, 0.4961, 0.9324], ["N", 0.9033, 0.595, 0.904], ["Hf", 0.9384, 0.7027, 0.8672], ["O", 0.0382, 0.2088, 0.842], ["Hf", 0.476, 0.3627, 0.6853], ["O", 0.7134, 0.2838, 0.9031], ["Hf", 0.3897, 0.9945, 0.8064], ["O", 0.42, 0.0751, 0.9109], ["O", 0.7625, 0.3547, 0.7664], ["Lu", 0.3791, 0.0528, 0.6777], ["O", 0.5271, 0.9847, 0.6591], ["N", 0.2543, 0.891, 0.7725], ["O", 0.8261, 0.1575, 0.9556], ["O", 0.3074, 0.1899, 0.6594], ["N", 0.5832, 0.2871, 0.6608], ["Lu", 0.7359, 0.7369, 0.6749], ["Lu", 0.5895, 0.9378, 0.7471], ["O", 0.9223, 0.4805, 0.7162], ["N", 0.9288, 0.9396, 0.8217], ["O", 0.5307, 0.3901, 0.9053], ["O", 0.5187, 0.6029, 0.823], ["O", 0.9099, 0.2058, 0.7838], ["Lu", 0.8483, 0.8795, 0.7485], ["Hf", 0.2023, 0.9739, 0.7382], ["Lu", 0.0917, 0.1178, 0.6796], ["O", 0.2619, 0.7925, 0.8956], ["O", 0.8637, 0.6554, 0.6602], ["O", 0.1992, 0.3283, 0.9592], ["Hf", 0.6559, 0.1531, 0.9364], ["O", 0.01, 0.5059, 0.6601], ["Lu", 0.7373, 0.0386, 0.6839], ["O", 0.595, 0.8092, 0.6964], ["O", 0.2361, 0.842, 0.6577], ["O", 0.7096, 0.1914, 0.7127], ["Lu", 0.7917, 0.3621, 0.68], ["Lu", 0.5534, 0.2134, 0.7451], ["O", 0.6865, 0.8462, 0.8696], ["Hf", 0.8692, 0.025, 0.8555], ["Lu", 0.2207, 0.682, 0.8362], ["Lu", 0.2131, 0.3455, 0.8682], ["O", 0.9784, 0.9862, 0.9549], ["N", 0.6503, 0.8017, 0.7727], ["Hf", 0.5, 0.6361, 0.944], ["Hf", 0.4382, 0.6649, 0.7899], ["O", 0.3265, 0.6206, 0.6573], ["N", 0.8818, 0.958, 0.6594], ["Lu", 0.3979, 0.792, 0.685], ["Lu", 0.7356, 0.7394, 0.8129], ["Hf", 0.0312, 0.1343, 0.7988], ["Lu", 0.8179, 0.5549, 0.7441], ["O", 0.6555, 0.6875, 0.9139], ["Lu", 0.901, 0.4152, 0.8794], ["Lu", 0.2556, 0.9795, 0.8769], ["Lu", 0.5299, 0.623, 0.7307], ["Lu", 0.5429, 0.9254, 0.8626], ["N", 0.1946, 0.8781, 0.8342], ["N", 0.3407, 0.6893, 0.952], ["Lu", 0.0522, 0.7085, 0.6875], ["O", 0.852, 0.6934, 0.7826], ["O", 0.2306, 0.6043, 0.795], ["O", 0.4402, 0.8419, 0.82], ["N", 0.0738, 0.0216, 0.7637], ["O", 0.2254, 0.2767, 0.7947], ["O", 0.2027, 0.2117, 0.9038], ["Hf", 0.7304, 0.8991, 0.9186], ["O", 0.504, 0.0228, 0.9649], ["O", 0.5513, 0.5363, 0.6595], ["O", 0.7362, 0.3406, 0.8439], ["O", 0.0068, 0.5833, 0.8482], ["O", 0.8008, 0.0263, 0.7294], ["O", 0.5808, 0.0677, 0.7792], ["O", 0.3712, 0.5032, 0.9126], ["O", 0.3601, 0.4505, 0.706], ["O", 0.1306, 0.4433, 0.7427], ["O", 0.139, 0.951, 0.6949], ["O", 0.6864, 0.3251, 0.9609], ["Lu", 0.1619, 0.4573, 0.6875], ["O", 0.3541, 0.187, 0.7208], ["Lu", 0.2405, 0.3294, 0.7455], ["Lu", 0.5589, 0.2714, 0.8709], ["N", 0.515, 0.4816, 0.9614], ["O", 0.3403, 0.1664, 0.9612], ["O", 0.2051, 0.6639, 0.7045], ["O", 0.4617, 0.0694, 0.8508], ["O", 0.8294, 0.2137, 0.6564], ["Lu", 0.7452, 0.2321, 0.8064], ["Hf", 0.2379, 0.5846, 0.9062], ["Hf", 0.3698, 0.8914, 0.9338], ["O", 0.6178, 0.4164, 0.7188], ["O", 0.6609, 0.8244, 0.9609], ["O", 0.7581, 0.7011, 0.7199], ["O", 0.7347, 0.0776, 0.8407], ["N", 0.3198, 0.5943, 0.8657], ["N", 0.0718, 0.3934, 0.9003], ["Lu", 0.0061, 0.8178, 0.9354], ["O", 0.4619, 0.2051, 0.7917], ["N", 0.5813, 0.9491, 0.9137], ["Lu", 0.5351, 0.5819, 0.8717], ["O", 0.0404, 0.8863, 0.89], ["Lu", 0.4351, 0.3748, 0.8057], ["Lu", 0.0314, 0.2122, 0.93], ["Lu", 0.9098, 0.2818, 0.7398], ["O", 0.1427, 0.306, 0.6559], ["O", 0.0411, 0.7493, 0.7356], ["O", 0.1874, 0.847, 0.958], ["O", 0.4121, 0.3547, 0.8532]]}, "definitions": "The barrier for holes is the channel's valence edge less the insulator's, and that for electrons is the insulator's conduction edge less the channel's. By our own rule, the glass's valence edge passes over one filled level for every 20 anions, which in oxides usually puts it 0.2 to 0.7 eV under the highest, and with nitrogen can put it further. Its conduction edge passes over up to as many empty levels that are spread over fewer than ten atoms.", "run_times": ["r²SCAN and HSE06 on the channel's crystal (4 atoms): 11 s on 16 vCPUs (Intel Xeon).", "melt, quench and vibrations of the glass with PET-MAD, 6 runs (100 atoms): 1,238 to 2,257 s each on 4 vCPUs (AMD EPYC, Intel Xeon).", "r²SCAN relaxation of the glass in the DFT code, 6 runs (100 atoms): 292 to 908 s each on 16 vCPUs (Intel Xeon).", "levels of the glass in the DFT code, once with HSE06 and twice with dielectric-dependent PBE0, 6 runs (100 atoms): 770 to 1,617 s each on 16 vCPUs (Intel Xeon).", "melt and quench of the insulator on the channel with PET-MAD, 10 runs (284 atoms): 658 to 1,977 s each on 16 vCPUs (AMD EPYC, Intel Xeon).", "r²SCAN relaxation of the stack in the DFT code, 10 runs (374 atoms): 599 to 1,873 s each on 16 vCPUs (Intel Xeon)."]}